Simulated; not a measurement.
{"series": "Hf0.5Zr0.5O2 with n Sr on cation sites and n anion vacancies, in a cell of 32 formula units, as a (001) film at -2% strain", "what_changes": "the number n", "about": "These values are gathered from the members' own records, and the series may have further members that aren't given here. A pair of members is compared in the methods that have both. The methods disagree on it if two put it in opposite orders, each by more than any stated margin, and it's otherwise too close to tell if one is within that margin. Signs are counted likewise. A percentage is null where the mean size is within the margin. Agreement between methods doesn't show that they're right.", "quantities": [{"quantity": "the monoclinic (P2₁/c) phase's energy over that of the polar phase in the film's named orientation, in meV per formula unit", "methods_and_checks": ["DFT, from structures that the learned potential PET-MAD proposed. Each semilocal functional has its own relaxations, and any other method is a single point on those of r²SCAN+rVV10. A film is a bulk cell, strained from its own composition's stress-free polar phase. This phase takes its lowest orientation on that plane in r²SCAN+rVV10, while the polar one that it's set against isn't turned. The other methods mostly keep that orientation, which needn't be their lowest. The nearest checks against measurements follow, for r²SCAN+rVV10. The tetragonal phase's energy over the monoclinic's at 0 K, against the heats of that change in hot HfO2 and ZrO2: 28% too high on 2 values (mark 30%); the change is 98% off. This missed our marks. Whether the dopants with which one lab found a high remanent polarisation (Y, La, Sr, Ba, Nd, Sm and Er) favour polar over monoclinic HfO2, at 6.25%, more than those with a low one (Al, Ga, In, Mg, Co and Ni): 42 of 42 pairs go the right way. This met our marks. The order within either group wasn't tested. Which way HfO2's phases move with more Y, Sr, Ba, Mg or Ce, against experiment: 5 of 6 go the right way. This met our marks. The wrong one is Mg's."], "members": [{"member": "n = 0 (Hf16Zr16O64)", "r²SCAN+rVV10": -31.1, "r²SCAN": -46.6, "PBEsol": -46.8, "LDA": -34.3, "HSE06": -52.9}, {"member": "n = 1 (Zr16Hf15SrO63)", "r²SCAN+rVV10": -15.4, "r²SCAN": -30.3, "PBEsol": -30.1, "LDA": -17.2, "HSE06": -37.1}, {"member": "n = 2 (Hf15Zr15Sr2O62)", "r²SCAN": -19.2, "PBEsol": -19.2, "LDA": -6.9, "HSE06": -25.8}]}, {"quantity": "the tetragonal (P4₂/nmc) phase's energy over that of the polar phase in the film's named orientation, in meV per formula unit", "methods_and_checks": ["DFT, from structures that the learned potential PET-MAD proposed. Each semilocal functional has its own relaxations, and any other method is a single point on those of r²SCAN+rVV10. A film is a bulk cell, strained from its own composition's stress-free polar phase. This phase takes its lowest orientation on that plane in r²SCAN+rVV10, while the polar one that it's set against isn't turned. The other methods mostly keep that orientation, which needn't be their lowest. The nearest checks against measurements follow, for r²SCAN+rVV10. The tetragonal phase's energy over the monoclinic's at 0 K, against the heats of that change in hot HfO2 and ZrO2: 28% too high on 2 values (mark 30%); the change is 98% off. This missed our marks. Whether the dopants with which one lab found a high remanent polarisation (Y, La, Sr, Ba, Nd, Sm and Er) favour polar over monoclinic HfO2, at 6.25%, more than those with a low one (Al, Ga, In, Mg, Co and Ni): 42 of 42 pairs go the right way. This met our marks. The order within either group wasn't tested. Which way HfO2's phases move with more Y, Sr, Ba, Mg or Ce, against experiment: 5 of 6 go the right way. This met our marks. The wrong one is Mg's."], "members": [{"member": "n = 0 (Hf16Zr16O64)", "r²SCAN+rVV10": 46.1, "r²SCAN": 49.9, "PBEsol": 42.4, "LDA": 29.5, "HSE06": 43.1}, {"member": "n = 1 (Zr16Hf15SrO63)", "note": "Its own record lists a doubt. Of the Hf and Zr that could have eight bonds in the tetragonal cell, fewer keep them in r²SCAN (48%) than in r²SCAN+rVV10 (85%). So that cell has distorted there, and part of the difference between the functionals is one of structure.", "r²SCAN+rVV10": 34.4, "PBEsol": 30.9, "LDA": 19.2, "HSE06": 30.6}, {"member": "n = 2 (Hf15Zr15Sr2O62)", "note": "Its own record lists a doubt. The cell that is listed as tetragonal is so only on average. It has distorted with the cell's own period, and only 36% of the Hf and Zr that could have eight bonds keep them. An undistorted tetragonal phase would lie higher.", "r²SCAN": -17.9, "PBEsol": -22.7, "LDA": -32.4, "HSE06": -24.6}]}, {"quantity": "the best-oriented polar phase's energy over that of the polar phase in the film's named orientation, in meV per formula unit", "methods_and_checks": ["DFT, from structures that the learned potential PET-MAD proposed. Each semilocal functional has its own relaxations, and any other method is a single point on those of r²SCAN+rVV10. A film is a bulk cell, strained from its own composition's stress-free polar phase. This phase takes its lowest orientation on that plane in r²SCAN+rVV10, while the polar one that it's set against isn't turned. The other methods mostly keep that orientation, which needn't be their lowest. The nearest checks against measurements follow, for r²SCAN+rVV10. The tetragonal phase's energy over the monoclinic's at 0 K, against the heats of that change in hot HfO2 and ZrO2: 28% too high on 2 values (mark 30%); the change is 98% off. This missed our marks. Whether the dopants with which one lab found a high remanent polarisation (Y, La, Sr, Ba, Nd, Sm and Er) favour polar over monoclinic HfO2, at 6.25%, more than those with a low one (Al, Ga, In, Mg, Co and Ni): 42 of 42 pairs go the right way. This met our marks. The order within either group wasn't tested. Which way HfO2's phases move with more Y, Sr, Ba, Mg or Ce, against experiment: 5 of 6 go the right way. This met our marks. The wrong one is Mg's."], "members": [{"member": "n = 0 (Hf16Zr16O64)", "r²SCAN+rVV10": -23.7, "r²SCAN": -22.2, "PBEsol": -22.6, "LDA": -24.2, "HSE06": -27.1}, {"member": "n = 1 (Zr16Hf15SrO63)", "r²SCAN+rVV10": -23.9, "r²SCAN": -22.9, "PBEsol": -23.2, "LDA": -24.5, "HSE06": -27.3}, {"member": "n = 2 (Hf15Zr15Sr2O62)", "r²SCAN+rVV10": -23.7, "r²SCAN": -23.1, "PBEsol": -22.9, "LDA": -24.1, "HSE06": -27.3}], "agreement": {"margin": 2.0, "all methods": {"on_each_member's_sign": {"agree": 3, "disagree": 0}, "on_each_pair's_order": {"agree": 0, "disagree": 0, "too_close_to_tell": 3}}, "r²SCAN against r²SCAN+rVV10": {"on_each_member's_sign": {"agree": 3, "disagree": 0}, "on_each_pair's_order": {"agree": 0, "disagree": 0, "too_close_to_tell": 3}, "mean_difference": 1.03, "mean_absolute_difference_as_percent_of_the_mean_size": 4.3, "mean_absolute_difference_in_changes_between_members_as_percent_of_their_mean_size": null}, "PBEsol against r²SCAN+rVV10": {"on_each_member's_sign": {"agree": 3, "disagree": 0}, "on_each_pair's_order": {"agree": 0, "disagree": 0, "too_close_to_tell": 3}, "mean_difference": 0.867, "mean_absolute_difference_as_percent_of_the_mean_size": 3.6, "mean_absolute_difference_in_changes_between_members_as_percent_of_their_mean_size": null}, "LDA against r²SCAN+rVV10": {"on_each_member's_sign": {"agree": 3, "disagree": 0}, "on_each_pair's_order": {"agree": 0, "disagree": 0, "too_close_to_tell": 3}, "mean_difference": -0.5, "mean_absolute_difference_as_percent_of_the_mean_size": 2.1, "mean_absolute_difference_in_changes_between_members_as_percent_of_their_mean_size": null}, "HSE06 against r²SCAN+rVV10": {"on_each_member's_sign": {"agree": 3, "disagree": 0}, "on_each_pair's_order": {"agree": 0, "disagree": 0, "too_close_to_tell": 3}, "mean_difference": -3.47, "mean_absolute_difference_as_percent_of_the_mean_size": 14.6, "mean_absolute_difference_in_changes_between_members_as_percent_of_their_mean_size": null}}}, {"quantity": "the polar phase's gap, in eV", "methods_and_checks": ["DFT, from structures that the learned potential PET-MAD proposed. Each semilocal functional has its own relaxations, and any other method is a single point on those of r²SCAN+rVV10. A film is a bulk cell, strained from its own composition's stress-free polar phase. The gap counts a defect's level. The nearest checks against measurements follow. The HSE06 gap, against a film of Hf0.5Zr0.5O2: 6% too high on 1 value (mark 10%). This met our marks."], "members": [{"member": "n = 0 (Hf16Zr16O64)", "r²SCAN+rVV10": 4.58, "r²SCAN": 4.58, "PBEsol": 4.02, "LDA": 4.03, "HSE06": 5.72}, {"member": "n = 1 (Zr16Hf15SrO63)", "r²SCAN+rVV10": 4.17, "r²SCAN": 4.2, "PBEsol": 3.68, "LDA": 3.65, "HSE06": 5.28}, {"member": "n = 2 (Hf15Zr15Sr2O62)", "r²SCAN+rVV10": 4.12, "r²SCAN": 4.16, "PBEsol": 3.63, "LDA": 3.59, "HSE06": 5.22}], "agreement": {"margin": 0.03, "all methods": {"on_each_member's_sign": {"agree": 3, "disagree": 0}, "on_each_pair's_order": {"agree": 3, "disagree": 0}}, "r²SCAN against r²SCAN+rVV10": {"on_each_member's_sign": {"agree": 3, "disagree": 0}, "on_each_pair's_order": {"agree": 3, "disagree": 0}, "mean_difference": 0.0233, "mean_absolute_difference_as_percent_of_the_mean_size": 0.5, "mean_absolute_difference_in_changes_between_members_as_percent_of_their_mean_size": 8.7}, "PBEsol against r²SCAN+rVV10": {"on_each_member's_sign": {"agree": 3, "disagree": 0}, "on_each_pair's_order": {"agree": 3, "disagree": 0}, "mean_difference": -0.513, "mean_absolute_difference_as_percent_of_the_mean_size": 12.0, "mean_absolute_difference_in_changes_between_members_as_percent_of_their_mean_size": 15.2}, "LDA against r²SCAN+rVV10": {"on_each_member's_sign": {"agree": 3, "disagree": 0}, "on_each_pair's_order": {"agree": 3, "disagree": 0}, "mean_difference": -0.533, "mean_absolute_difference_as_percent_of_the_mean_size": 12.4, "mean_absolute_difference_in_changes_between_members_as_percent_of_their_mean_size": 6.5}, "HSE06 against r²SCAN+rVV10": {"on_each_member's_sign": {"agree": 3, "disagree": 0}, "on_each_pair's_order": {"agree": 3, "disagree": 0}, "mean_difference": 1.12, "mean_absolute_difference_as_percent_of_the_mean_size": 26.0, "mean_absolute_difference_in_changes_between_members_as_percent_of_their_mean_size": 8.7}}}, {"quantity": "the barrier to uniform reversal by the tetragonal structure, in meV per formula unit", "methods_and_checks": ["DFT, from structures that the learned potential PET-MAD proposed. Each semilocal functional has its own relaxations, and any other method is a single point on those of r²SCAN+rVV10. A film is a bulk cell, strained from its own composition's stress-free polar phase. A barrier is its top over the starting state, so it leaves out the larger climb from any lower structure on the way. Barriers have no measured values. The nearest checks against measurements follow, for r²SCAN+rVV10. The steepest slope of a uniform reversal's energy against its polarisation, on the route where it's least, against the coercive fields along c of (111) HfO2 films with Ce, Y or Zr: 7.7 times as large on 5 values (mark 50%). This missed our marks. Films switch by nuclei and moving walls."], "members": [{"member": "n = 0 (Hf16Zr16O64)", "r²SCAN+rVV10": 66.3, "r²SCAN": 65.6, "PBEsol": 61.2, "LDA": 57.0, "HSE06": 60.9}, {"member": "n = 1 (Zr16Hf15SrO63)", "r²SCAN+rVV10": 57.2, "r²SCAN": 57.6, "PBEsol": 52.0, "LDA": 45.4, "HSE06": 51.5}, {"member": "n = 2 (Hf15Zr15Sr2O62)", "note": "No value, as the reversed state relaxed to a structure nearer to the tetragonal phase."}], "agreement": {"margin": 2.0, "all methods": {"on_each_member's_sign": {"agree": 2, "disagree": 0}, "on_each_pair's_order": {"agree": 1, "disagree": 0}}, "r²SCAN against r²SCAN+rVV10": {"on_each_member's_sign": {"agree": 2, "disagree": 0}, "on_each_pair's_order": {"agree": 1, "disagree": 0}, "mean_difference": -0.15, "mean_absolute_difference_as_percent_of_the_mean_size": 0.9, "mean_absolute_difference_in_changes_between_members_as_percent_of_their_mean_size": 12.1}, "PBEsol against r²SCAN+rVV10": {"on_each_member's_sign": {"agree": 2, "disagree": 0}, "on_each_pair's_order": {"agree": 1, "disagree": 0}, "mean_difference": -5.15, "mean_absolute_difference_as_percent_of_the_mean_size": 8.3, "mean_absolute_difference_in_changes_between_members_as_percent_of_their_mean_size": 1.1}, "LDA against r²SCAN+rVV10": {"on_each_member's_sign": {"agree": 2, "disagree": 0}, "on_each_pair's_order": {"agree": 1, "disagree": 0}, "mean_difference": -10.6, "mean_absolute_difference_as_percent_of_the_mean_size": 17.1, "mean_absolute_difference_in_changes_between_members_as_percent_of_their_mean_size": 27.5}, "HSE06 against r²SCAN+rVV10": {"on_each_member's_sign": {"agree": 2, "disagree": 0}, "on_each_pair's_order": {"agree": 1, "disagree": 0}, "mean_difference": -5.55, "mean_absolute_difference_as_percent_of_the_mean_size": 9.0, "mean_absolute_difference_in_changes_between_members_as_percent_of_their_mean_size": 3.3}}}, {"quantity": "the barrier to uniform reversal across the cation planes, in meV per formula unit", "methods_and_checks": ["DFT, from structures that the learned potential PET-MAD proposed. Each semilocal functional has its own relaxations, and any other method is a single point on those of r²SCAN+rVV10. A film is a bulk cell, strained from its own composition's stress-free polar phase. A barrier is its top over the starting state, so it leaves out the larger climb from any lower structure on the way. Barriers have no measured values. The nearest checks against measurements follow, for r²SCAN+rVV10. The steepest slope of a uniform reversal's energy against its polarisation, on the route where it's least, against the coercive fields along c of (111) HfO2 films with Ce, Y or Zr: 7.7 times as large on 5 values (mark 50%). This missed our marks. Films switch by nuclei and moving walls."], "members": [{"member": "n = 0 (Hf16Zr16O64)", "note": "Its own record lists a doubt. In LDA the band across the cation planes settled on another way than in r²SCAN+rVV10, so its top (129.6 meV per formula unit) isn't counted as this route's barrier.", "r²SCAN+rVV10": 143.3, "r²SCAN": 152.4, "PBEsol": 148.5, "HSE06": 170.1}, {"member": "n = 1 (Zr16Hf15SrO63)", "r²SCAN+rVV10": 129.4, "r²SCAN": 139.2, "PBEsol": 128.5, "LDA": 128.0, "HSE06": 151.0}, {"member": "n = 2 (Hf15Zr15Sr2O62)", "r²SCAN+rVV10": 118.1, "r²SCAN": 128.0, "PBEsol": 115.9, "LDA": 113.4, "HSE06": 137.7}], "agreement": {"margin": 2.0, "all methods": {"on_each_member's_sign": {"agree": 3, "disagree": 0}, "on_each_pair's_order": {"agree": 3, "disagree": 0}}, "r²SCAN against r²SCAN+rVV10": {"on_each_member's_sign": {"agree": 3, "disagree": 0}, "on_each_pair's_order": {"agree": 3, "disagree": 0}, "mean_difference": 9.6, "mean_absolute_difference_as_percent_of_the_mean_size": 7.4, "mean_absolute_difference_in_changes_between_members_as_percent_of_their_mean_size": 3.2}, "PBEsol against r²SCAN+rVV10": {"on_each_member's_sign": {"agree": 3, "disagree": 0}, "on_each_pair's_order": {"agree": 3, "disagree": 0}, "mean_difference": 0.7, "mean_absolute_difference_as_percent_of_the_mean_size": 2.1, "mean_absolute_difference_in_changes_between_members_as_percent_of_their_mean_size": 29.4}, "HSE06 against r²SCAN+rVV10": {"on_each_member's_sign": {"agree": 3, "disagree": 0}, "on_each_pair's_order": {"agree": 3, "disagree": 0}, "mean_difference": 22.7, "mean_absolute_difference_as_percent_of_the_mean_size": 17.4, "mean_absolute_difference_in_changes_between_members_as_percent_of_their_mean_size": 28.6}, "LDA against r²SCAN+rVV10": {"on_each_member's_sign": {"agree": 2, "disagree": 0}, "on_each_pair's_order": {"agree": 1, "disagree": 0}, "mean_difference": -3.05, "mean_absolute_difference_as_percent_of_the_mean_size": 2.5, "mean_absolute_difference_in_changes_between_members_as_percent_of_their_mean_size": 29.2}}}, {"quantity": "the barrier on the lowest free path found, in meV per formula unit", "methods_and_checks": ["DFT, from structures that the learned potential PET-MAD proposed. Each semilocal functional has its own relaxations, and any other method is a single point on those of r²SCAN+rVV10. A film is a bulk cell, strained from its own composition's stress-free polar phase. A barrier is its top over the starting state, so it leaves out the larger climb from any lower structure on the way. On a free path the rows of atoms needn't reverse in step, so its barrier depends on the cell's size. The main method is r²SCAN+rVV10. The other methods have only the saddle that is highest in the main one. Barriers have no measured values. The nearest checks against measurements follow, for r²SCAN+rVV10. The steepest slope of a uniform reversal's energy against its polarisation, on the route where it's least, against the coercive fields along c of (111) HfO2 films with Ce, Y or Zr: 7.7 times as large on 5 values (mark 50%). This missed our marks. Films switch by nuclei and moving walls."], "members": [{"member": "n = 0 (Hf16Zr16O64)", "note": "Its own record lists a doubt. In PET-MAD the free path passes through a structure 44 meV per formula unit below both polar states. The barrier that is given counts from the start, and the climb out of that structure is larger.", "r²SCAN+rVV10": 30.4, "r²SCAN": 30.1, "PBEsol": 28.1, "LDA": 31.6, "HSE06": 33.0}, {"member": "n = 1 (Zr16Hf15SrO63)", "r²SCAN+rVV10": 29.1, "r²SCAN": 29.4, "PBEsol": 27.6, "LDA": 30.1, "HSE06": 31.3}, {"member": "n = 2 (Hf15Zr15Sr2O62)", "note": "Not every route had a reversed state to search towards. Its own record lists a doubt. In PET-MAD the free path passes through a structure 34 meV per formula unit below both polar states. The barrier that is given counts from the start, and the climb out of that structure is larger.", "r²SCAN+rVV10": 11.6, "r²SCAN": 12.7, "PBEsol": 12.4, "LDA": 13.2, "HSE06": 14.9}], "agreement": {"margin": 2.0, "all methods": {"on_each_member's_sign": {"agree": 3, "disagree": 0}, "on_each_pair's_order": {"agree": 2, "disagree": 0, "too_close_to_tell": 1}}, "r²SCAN against r²SCAN+rVV10": {"on_each_member's_sign": {"agree": 3, "disagree": 0}, "on_each_pair's_order": {"agree": 2, "disagree": 0, "too_close_to_tell": 1}, "mean_difference": 0.367, "mean_absolute_difference_as_percent_of_the_mean_size": 2.4, "mean_absolute_difference_in_changes_between_members_as_percent_of_their_mean_size": 7.4}, "PBEsol against r²SCAN+rVV10": {"on_each_member's_sign": {"agree": 3, "disagree": 0}, "on_each_pair's_order": {"agree": 2, "disagree": 0, "too_close_to_tell": 1}, "mean_difference": -1.0, "mean_absolute_difference_as_percent_of_the_mean_size": 6.5, "mean_absolute_difference_in_changes_between_members_as_percent_of_their_mean_size": 16.5}, "LDA against r²SCAN+rVV10": {"on_each_member's_sign": {"agree": 3, "disagree": 0}, "on_each_pair's_order": {"agree": 2, "disagree": 0, "too_close_to_tell": 1}, "mean_difference": 1.27, "mean_absolute_difference_as_percent_of_the_mean_size": 5.3, "mean_absolute_difference_in_changes_between_members_as_percent_of_their_mean_size": 3.2}, "HSE06 against r²SCAN+rVV10": {"on_each_member's_sign": {"agree": 3, "disagree": 0}, "on_each_pair's_order": {"agree": 2, "disagree": 0, "too_close_to_tell": 1}, "mean_difference": 2.7, "mean_absolute_difference_as_percent_of_the_mean_size": 11.4, "mean_absolute_difference_in_changes_between_members_as_percent_of_their_mean_size": 5.9}}}, {"quantity": "the polarisation that reverses by the tetragonal structure, in μC/cm²", "methods_and_checks": ["DFT, from structures that the learned potential PET-MAD proposed. Each semilocal functional has its own relaxations, and any other method is a single point on those of r²SCAN+rVV10. A film is a bulk cell, strained from its own composition's stress-free polar phase. The nearest checks against measurements follow, for r²SCAN+rVV10. The polarisation by the tetragonal route, against spontaneous ones inferred from Y-doped HfO2 films: 12% off on 3 values (mark 20%). This met our marks. That polarisation, against √3 times the remanent one of (111) HfO2 films with Ce, Y or Zr: 2.1 times as large on 5 values (mark 20%); the changes are 46% off; 2 of 2 go the right way. This missed our marks. A remanent value counts only the part of a film that is polar and switches."], "members": [{"member": "n = 0 (Hf16Zr16O64)", "r²SCAN+rVV10": 60.5, "r²SCAN": 58.9, "PBEsol": 60.7, "LDA": 62.1}, {"member": "n = 1 (Zr16Hf15SrO63)", "r²SCAN+rVV10": 53.4, "r²SCAN": 52.6, "PBEsol": 53.8, "LDA": 53.9}, {"member": "n = 2 (Hf15Zr15Sr2O62)", "note": "No value, as the reversed state relaxed to a structure nearer to the tetragonal phase."}], "agreement": {"margin": 0.3, "all methods": {"on_each_member's_sign": {"agree": 2, "disagree": 0}, "on_each_pair's_order": {"agree": 1, "disagree": 0}}, "r²SCAN against r²SCAN+rVV10": {"on_each_member's_sign": {"agree": 2, "disagree": 0}, "on_each_pair's_order": {"agree": 1, "disagree": 0}, "mean_difference": -1.2, "mean_absolute_difference_as_percent_of_the_mean_size": 2.1, "mean_absolute_difference_in_changes_between_members_as_percent_of_their_mean_size": 11.3}, "PBEsol against r²SCAN+rVV10": {"on_each_member's_sign": {"agree": 2, "disagree": 0}, "on_each_pair's_order": {"agree": 1, "disagree": 0}, "mean_difference": 0.3, "mean_absolute_difference_as_percent_of_the_mean_size": 0.5, "mean_absolute_difference_in_changes_between_members_as_percent_of_their_mean_size": 2.8}, "LDA against r²SCAN+rVV10": {"on_each_member's_sign": {"agree": 2, "disagree": 0}, "on_each_pair's_order": {"agree": 1, "disagree": 0}, "mean_difference": 1.05, "mean_absolute_difference_as_percent_of_the_mean_size": 1.8, "mean_absolute_difference_in_changes_between_members_as_percent_of_their_mean_size": 15.5}}}, {"quantity": "the polarisation that reverses across the cation planes, in μC/cm²", "methods_and_checks": ["DFT, from structures that the learned potential PET-MAD proposed. Each semilocal functional has its own relaxations, and any other method is a single point on those of r²SCAN+rVV10. A film is a bulk cell, strained from its own composition's stress-free polar phase. The nearest checks against measurements follow, for r²SCAN+rVV10. The polarisation by the tetragonal route, against spontaneous ones inferred from Y-doped HfO2 films: 12% off on 3 values (mark 20%). This met our marks. That polarisation, against √3 times the remanent one of (111) HfO2 films with Ce, Y or Zr: 2.1 times as large on 5 values (mark 20%); the changes are 46% off; 2 of 2 go the right way. This missed our marks. A remanent value counts only the part of a film that is polar and switches."], "members": [{"member": "n = 0 (Hf16Zr16O64)", "r²SCAN+rVV10": 65.6, "r²SCAN": 66.6, "PBEsol": 65.7, "LDA": 66.3}, {"member": "n = 1 (Zr16Hf15SrO63)", "r²SCAN+rVV10": 63.6, "r²SCAN": 64.6, "PBEsol": 63.9, "LDA": 64.7}, {"member": "n = 2 (Hf15Zr15Sr2O62)", "r²SCAN+rVV10": 60.7, "r²SCAN": 61.8, "PBEsol": 61.5, "LDA": 62.3}], "agreement": {"margin": 0.3, "all methods": {"on_each_member's_sign": {"agree": 3, "disagree": 0}, "on_each_pair's_order": {"agree": 3, "disagree": 0}}, "r²SCAN against r²SCAN+rVV10": {"on_each_member's_sign": {"agree": 3, "disagree": 0}, "on_each_pair's_order": {"agree": 3, "disagree": 0}, "mean_difference": 1.03, "mean_absolute_difference_as_percent_of_the_mean_size": 1.6, "mean_absolute_difference_in_changes_between_members_as_percent_of_their_mean_size": 2.0}, "PBEsol against r²SCAN+rVV10": {"on_each_member's_sign": {"agree": 3, "disagree": 0}, "on_each_pair's_order": {"agree": 3, "disagree": 0}, "mean_difference": 0.4, "mean_absolute_difference_as_percent_of_the_mean_size": 0.6, "mean_absolute_difference_in_changes_between_members_as_percent_of_their_mean_size": 14.3}, "LDA against r²SCAN+rVV10": {"on_each_member's_sign": {"agree": 3, "disagree": 0}, "on_each_pair's_order": {"agree": 3, "disagree": 0}, "mean_difference": 1.13, "mean_absolute_difference_as_percent_of_the_mean_size": 1.8, "mean_absolute_difference_in_changes_between_members_as_percent_of_their_mean_size": 18.4}}}]}